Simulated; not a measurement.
{"formula": "La2S3", "space_group": "Pnma", "property": "band gap", "method": {"name": "HSE06, without phonons or spin–orbit coupling, but for the values that name the coupling", "program": "dft", "known_error": "In our tests on 150 semiconductors to which it gave 1 to 4 eV, HSE06 missed the measured gap by 0.3 eV on average, and was up to about 1 eV too narrow in ionic ones."}, "notes": ["The remaining notes are on the crystal's structure and ground state.", "A crystal with this formula and space group has been made, but this one began from another, predicted structure, and needn't have the same arrangement of atoms."], "caution": "The crystal's structure or ground state is in some doubt; see the notes after the results.", "structure": {"cell": {"a": 11.174, "b": 4.121, "c": 10.866}, "sites": [["La", "4c", 0.0077, 0.25, 0.186], ["La", "4c", 0.1908, 0.25, 0.5071], ["S", "4c", 0.1207, 0.25, 0.9446], ["S", "4c", 0.2708, 0.25, 0.201], ["S", "4c", 0.4524, 0.25, 0.8735]], "relaxed_in": "r²SCAN+rVV10", "starting_structure": "a calculated one from the Alexandria database"}, "values": {"band_gap_eV": 1.53, "gap_type": "direct", "valence_top_at": "Γ", "conduction_bottom_at": "Γ", "least_direct_gap_eV": 1.53, "band_gap_with_spin_orbit_eV": 1.52}, "measured": ["Measured on La2S3 (phase not stated): band gap 2.91 eV.", "Measured on La2S3 (phase not stated): band gap 2.77 eV.", "Measured on La2S3 (phase not stated): band gap 2.7 eV.", "Measured on La2S3 (γ, Th3P4-defect structure, I-43d): optical gap 2.8 eV."], "ground_state": {"method": "r²SCAN+rVV10", "program": "dft", "energy_above_hull_meV_per_atom": 6, "band_gap_eV": 1.11, "magnetic_order": "none"}, "notes_on_the_results": {"notes": ["The gap with spin–orbit coupling is HSE06's, less the 0.01 eV that the coupling takes from the gap in r²SCAN on this structure.", "The remaining notes are on the crystal's structure and ground state.", "The crystal lies 6 meV per atom above another structure of this formula, a measured one (COD 1527122) in space group Pnma too but with its atoms arranged differently."]}, "run_times": {"this_property": ["HSE06 single point (20 atoms, 32 k-points): 26 s on 32 vCPUs (AMD EPYC).", "r²SCAN single point, 2 runs (20 atoms): 16 s (20 k-points) and 33 s (84 k-points) on 4 vCPUs (AMD EPYC).", "r²SCAN single point with band energies (20 atoms, 20 k-points, bands at 58 k-points): 16 s on 16 vCPUs (AMD EPYC).", "r²SCAN single point with band energies (20 atoms, 20 k-points, bands at 4 k-points): 17 s on 4 vCPUs (AMD EPYC).", "r²SCAN+SOC single point with band energies (20 atoms, 20 k-points, with a search for the band edges over many further k-points): 35 s on 16 vCPUs (AMD EPYC).", "Together these used 32 vCPU-minutes.", "Of these, the runs added for a study of the band edges with spin–orbit coupling (methods run: r²SCAN, r²SCAN+SOC) used 18 vCPU-minutes.", "A calculation may also rest on runs that weren't added for it."]}}